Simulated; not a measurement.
{"formula": "YUO4", "space_group": "R-3m", "property": "relaxed structure and formation energy", "method": {"name": "r²SCAN+U (U = 1 eV on uranium)", "program": "dft", "known_error": "On oxides and halides of Ce and uranium in our tests, it missed measured formation enthalpies by 0.04 eV per atom on average."}, "notes": ["A learned potential took the relaxation's first steps, and DFT finished it. No distortion of lower symmetry was looked for, except any that an order of spins or orbitals brings, so the crystal may be unstable against one.", "The values with spin–orbit coupling rest on a further run, with no atom moved and the spins started along c. All the others leave it out.", "The hull is built from a list of measured and predicted phases of these elements, in the same method. Most of those were relaxed by a learned potential and then loosely by DFT, which in a few left the potential's cell as it was.", "The energies of the metals with a U, and of O₂, F₂ and Cl₂, each have a shift that is fitted to measured formation enthalpies.", "A label such as O1 counts that element's sites, in the structure's order.", "The moments on uranium are the spins alone, without the orbital moment, which opposes the spin and is usually as large or larger. The real moments on uranium, and their order, may be quite different, or they may vanish.", "Uranium has no stable isotope, so this crystal is radioactive.", "Its gap is called direct or indirect in the zone of the magnetic cell, which is twice as large as the crystal's primitive cell and folds its bands.", "The formation energy isn't corrected for spin–orbit coupling.", "In our tests on UO₂, CeO₂ and CeF₃, the gap in r²SCAN+U was about 1 to 3 eV too narrow (against the measured gaps in Chen and Kaltsoyannis, J. Phys. Chem. C 126, 11426, 2022; Lukens et al., Chemical Science, 2023; and Itoh et al., Journal of Luminescence, 2009).", "With spin–orbit coupling a gap in r²SCAN+U is usually too narrow, so it needn't be nearer the real one than the gap without.", "r²SCAN+U can choose the wrong magnetic order, or give one to a crystal that really has none."], "caution": "Some of these results are doubtful; see the notes after them.", "structure": {"cell": {"a": 3.866, "c": 17.867}, "sites": [["Y", "3a", 0, 0, 0], ["U", "3b", 0, 0, 0.5], ["O", "6c", 0, 0, 0.1312], ["O", "6c", 0, 0, 0.3808]], "relaxed_in": "r²SCAN+U (U = 1 eV on uranium)", "before_relaxation": {"source": "a calculated one from the Alexandria database", "space_group": "R-3m", "cell": {"a": 3.85, "c": 18.175}, "sites": [["Y", "3a", 0, 0, 0], ["U", "3b", 0, 0, 0.5], ["O", "6c", 0, 0, 0.1305], ["O", "6c", 0, 0, 0.3815]]}}, "values": {"formation_energy_eV_per_atom": -3.791, "energy_above_hull_meV_per_atom": 0, "band_gap_eV": 1.41, "gap_is_direct": false, "least_direct_gap_eV": 1.51, "density_g_per_cm3": 8.42, "volume_Å3_per_atom": 12.85, "magnetic_order": "antiferromagnetic", "kind_of_order_is_decided_in_this_method": true, "net_moment_μB_per_formula_unit": 0.0, "band_gap_with_spin_orbit_eV": 1.15, "dimensions_of_bonding": 3, "is_polar": false, "nearest_neighbours_Å": {"U–O": 2.13, "Y–O": 2.34}, "neighbours": {"Y": "8 O (2 at 2.34 and 6 at 2.39 Å) [YO₈ cube]", "U": "8 O (2 at 2.13 and 6 at 2.32 Å) [UO₈ cube]", "O1": "3 U at 2.32 Å and 1 Y at 2.34 Å", "O2": "1 U at 2.13 Å and 3 Y at 2.39 Å"}, "shortest_distances_of_other_pairs_Å": {"Y–U": 3.72, "Y–Y": 3.87, "U–U": 3.87}, "lowest_mixture_of_other_formulas": [{"formula": "Y3U2O10", "space_group": "P-1", "share_of_atoms": 0.5, "formation_energy_eV_per_atom": -3.762, "structure_is_by_analogy": true}, {"formula": "Y2U3O10", "space_group": "C2/m", "share_of_atoms": 0.5, "formation_energy_eV_per_atom": -3.757, "structure_is_by_analogy": true}], "energy_above_that_mixture_meV_per_atom": -32}, "notes_on_the_results": {"notes": ["Through its 8 O, Y shares edges with 6 Y and 6 U. Through its 8 O, U shares edges with 6 Y and 6 U.", "The formation energy is relative to hcp Y (ferromagnetic in r²SCAN, unlike the real metal; the moments lower that metal by about 40 meV per Y atom), uranium's fitted energy and O₂'s fitted energy.", "Another structure of this formula, one from the Materials Project in space group C2/m, lies 3 meV per atom above the crystal, which counts as a tie, and has nearly the same volume.", "The relaxed crystal is itself among the listed phases, one built by analogy with a form of LaUO₄.", "An order of the f orbitals strains the crystal by up to 1.8% and shifts atoms by up to 0.01 Å, which is averaged out in the structure that is given. Before that averaging, U has 8 O (2 at 2.13, 2 at 2.27 and 4 at 2.34 Å).", "Occupations of the f shells' natural orbitals, out of 1 for each spin, with U = 1 eV on uranium: U, majority 0.99, 0.28, 0.19, 0.11 × 2, 0.07 × 2 and minority 0.22, 0.15, 0.11 × 2, 0.07, 0.06, 0.05. These 5f orbitals are found without spin–orbit coupling, which would mix them, so the real states are combinations of them.", "The electrons with a U may settle in several states, and this is the lowest that a search found in this cell. The orbitals with a U have less symmetry than the starting structure, and the atoms were free to follow. An order of f orbitals can distort a crystal far more here than it really does."]}, "run_times": {"relaxation_and_ground_state": ["The learned potential PET-OMat, first guess at the structure, which DFT may not use (6 atoms): 10 s on 4 vCPUs (AMD EPYC).", "r²SCAN+U single point, 16 runs: from 7 s to 2.3 min (both of those: 6 atoms, 108 k-points, spin-polarised) on 4 vCPUs, summing to 14 min.", "r²SCAN+U single point, 3 runs (spin-polarised, light settings): from 16 s (12 atoms, 128 k-points) to 40 s (24 atoms, 64 k-points) on 16 vCPUs, summing to 73 s.", "r²SCAN+U search for the lowest filling of the orbitals, 3 runs (spin-polarised, light settings): from 5 s (6 atoms, 32 k-points) to 50 s (12 atoms, 16 k-points) on 4 vCPUs, summing to 89 s.", "r²SCAN+U relaxation (6 atoms, 256 k-points, spin-polarised, 8 steps): 93 s on 4 vCPUs (AMD EPYC).", "r²SCAN+U relaxation, 5 runs (spin-polarised): from 18 s (6 atoms, 500 k-points, 2 steps) to 3.3 min (12 atoms, 270 k-points, 4 steps) on 16 vCPUs, summing to 6.7 min.", "r²SCAN+U single point with band energies, 2 runs (12 atoms, 270 k-points, spin-polarised): 28 s (bands at 198 k-points) and 48 s (bands at 36 k-points) on 16 vCPUs.", "r²SCAN+U single point with band energies (12 atoms, 45 k-points, bands at 13 k-points, spin-polarised): 50 s on 4 vCPUs (Intel Xeon).", "r²SCAN+U+SOC single point with band energies, 2 runs (12 atoms, 45 k-points): 1.9 min (bands at 13 k-points) and 3.7 min (with a search for the band edges over many further k-points) on 16 vCPUs.", "Together these used 5.2 vCPU-hours."]}}